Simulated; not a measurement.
{"formula": "BaCaPb", "space_group": "Pnma", "property": "band gap", "method": {"name": "HSE06, without phonons or spin–orbit coupling, but for the values that name the coupling", "program": "dft", "known_error": "In our tests on 56 compounds of Tl, Pb or Bi, HSE06 without spin–orbit coupling missed the measured gap by 0.5 eV on average, and was usually too wide."}, "notes": ["HSE06's band edges were sought on its k-mesh, at points where the ground state's bands lie at or near their edges, and where its own levels pointed to a narrower gap. So a place that symmetry doesn't fix is usually taken from those bands, and is only rough.", "The change that spin–orbit coupling makes to the gap is from HSE06 made self-consistent with it.", "In our tests on 16 gaps under 4 eV, HSE06 with the coupling was 0.2 eV narrower than measured on average, and it can be 1 eV narrower in an ionic crystal.", "Coordinates of k are in the reciprocal axes of the conventional cell.", "The remaining notes are on the crystal's structure and ground state.", "The ground state's two gaps alone don't show whether spin–orbit coupling has inverted the bands."], "caution": "Some of these results are doubtful; see the notes after them.", "structure": {"cell": {"a": 8.955, "b": 5.354, "c": 9.745}, "sites": [["Ba", "4c", 0.0208, 0.25, 0.1816], ["Ca", "4c", 0.144, 0.25, 0.5724], ["Pb", "4c", 0.2758, 0.25, 0.8927]], "relaxed_in": "r²SCAN", "starting_structure": "a calculated one from the Materials Project"}, "values": {"band_gap_eV": 0.6, "gap_type": "indirect", "valence_top_at": "near k = (0, 0.07, 0.2)", "conduction_bottom_at": "Γ", "least_direct_gap_eV": 0.66, "least_direct_gap_at": "Γ", "band_gap_with_spin_orbit_eV": 0.37, "least_direct_gap_with_spin_orbit_eV": 0.43}, "ground_state": {"method": "r²SCAN", "program": "dft", "energy_above_hull_meV_per_atom": 0, "band_gap_eV": 0.51, "band_gap_with_spin_orbit_eV": 0.32, "magnetic_order": "none"}, "notes_on_the_results": {"notes": ["At their nearest, the two edges' k-points lie 0.15 Å⁻¹ apart.", "In so narrow a gap the coupling may have inverted the bands, which this calculation doesn't check."]}, "run_times": {"this_property": ["HSE06 single point with band energies (12 atoms, 45 k-points, bands at 8 k-points): 33 s on 32 vCPUs (AMD EPYC).", "HSE06 single point with band energies, 2 runs (12 atoms, bands at 6 k-points): 26 s (8 k-points) and 34 s (24 k-points) on 16 vCPUs (AMD EPYC).", "HSE06+SOC single point with band energies (12 atoms, 24 k-points, bands at 3 k-points): 2.7 min on 16 vCPUs (AMD EPYC).", "Together these used 77 vCPU-minutes."]}}